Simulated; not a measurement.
{"material": "amorphous SiO₂/largely crystalline HfO₂ with an oxide layer of 75% Nb and 25% Ba", "family": "dipole layers between amorphous silica and largely crystalline hafnia", "design": {"dopant": "Nb", "codopant": "Ba", "share": 25}, "added_cations_1e14_per_cm2": {"Ba": 1.81, "Nb": 5.44}, "method": "Learned potentials made this structure. NEP89 quenched the two films, and PET-MAD relaxed them, and then, with every mass set to 25 u, melted the middle of the stack at 5000 K, held it at 3200 K for 4.5 ps, cooled it to 1400 K in 9 ps and then to 100 K, and relaxed it. r²SCAN at 500 eV (PAW, Γ point, dipole correction) then relaxed it for up to 12 steps, towards 0.12 eV/Å. Atoms tagged 0 stayed where the potentials put them, and those tagged 2 moved as one body. The undoped stacks' and crystalline oxides' values were calculated beforehand in the DFT code, with the same PAW files. A threshold shift is the vacuum step of a blank, which is the same stack with a layer of HfO₂, less this stack's.", "check_against_measurements": "This method missed its check: for six elements, differences between mean shifts were 0.32 V off, where 0.25 was allowed and predicting no change gives 0.44. That supports a large change's direction, and not its size. The other quantities are unchecked. No measured shift was compared for Ba. No measured shift was compared for Nb.", "limits": "There is no silicon channel, gate metal or fixed charge, and the layer was put at the interface by hand. The potentials have no explicit long-range electrostatics. PET-MAD's energies favour large dipoles more than r²SCAN's do, so it probably exaggerates differences between layers. The slab's free faces can set its gap. The melt's height is fixed by an assumed volume for each oxide, which the added thickness mostly repeats.", "note": "This is one small glass. Its step scatters from glass to glass by 0.6 to 1.2 V, depending on the layer, so only the mean of many is a prediction. A state's shares are as the DFT code divides it among the atoms, and another division would give other shares.", "zero_of_the_shifts": "The blank only adds HfO₂ to HfO₂, which should shift nothing, yet its vacuum step lies 0.26 ± 0.05 V from that of the stack with no layer, for an unknown cause. So the zero of these shifts is unsure by about that much, and those from the blank were mostly more negative than the measured ones.", "threshold_shift_of_all_cells_V": {"mean": -0.672, "standard_error": 0.066, "cells": 127, "mean_from_the_stack_with_no_layer": -0.406}, "r2SCAN": {"vacuum_step_hafnia_less_silica_eV": 0.796, "slab_gap_eV": 1.789, "highest_filled_state_shares": {"O": 0.95, "Si": 0.0, "Hf": 0.05, "Nb": 0.0, "Ba": 0.0}, "lowest_empty_state_shares": {"O": 0.32, "Si": 0.03, "Hf": 0.0, "Nb": 0.65, "Ba": 0.0}, "threshold_shift_V": -2.315, "largest_force_left_eV_per_angstrom": 0.078, "dopants": {"Ba": {"effective_coordination_number": 5.26, "oxygen_bond_angstrom": 2.709, "share_of_its_oxygens_on_Si": 0.15, "share_of_its_oxygens_on_Hf": 0.54}, "Nb": {"effective_coordination_number": 4.5, "oxygen_bond_angstrom": 1.915, "share_of_its_oxygens_on_Si": 0.32, "share_of_its_oxygens_on_Hf": 0.48}}, "Si_O_Si_bridges": 44, "oxygens_on_one_Si": 8, "O_O_bonds": 0}, "structure_from_the_learned_potentials": {"cell_angstrom": [10.5, 10.5, 30.0], "elements": "O Si O Si O O O Si O O Si Si O O Si Si O Si O Si O O O O O O Si O O Si Si O Si O O O O O O O O O Si O Si Si Si Si O O O O O O O O Si Si O O O O Si Si O O Si O O O O Si O O Hf O Hf O O O O O O O Hf Hf O Hf O O O O O O O O O O O Hf O Hf O O O Hf Hf O Hf O Hf O O O O Hf O O O O O Hf Hf Hf O Hf O Hf O O O O O Hf Hf O Hf Hf Hf O Hf O Hf O O O Nb O Nb O O Ba O O Nb O O O O O Nb Ba O Nb O Nb O O O", "tags": "1001101011100111000101100011100111001000000110010111100010001011001111101211211111111112221221112222222121112221222121212221111122212112222111221111111111111111111111111", "positions_angstrom": [[6.238, 1.546, 12.238], [8.084, 5.656, 6.722], [2.458, 1.23, 7.919], [1.774, 0.929, 12.172], [4.083, 6.062, 10.032], [4.621, 7.228, 5.628], [2.453, 3.187, 9.948], [8.967, 0.831, 7.307], [4.202, 7.018, 12.412], [5.836, 8.149, 10.651], [2.756, 3.492, 11.479], [7.81, 8.662, 6.924], [7.625, 8.585, 8.557], [8.591, 6.79, 10.873], [3.174, 6.385, 11.33], [6.6, 9.197, 9.678], [8.011, 5.58, 8.351], [2.859, 3.557, 5.89], [8.404, 7.239, 6.396], [9.818, 9.97, 12.637], [5.014, 1.647, 7.365], [9.673, 8.507, 13.318], [8.545, 1.974, 11.107], [6.356, 9.006, 6.292], [0.539, 3.223, 8.087], [4.599, 8.04, 8.091], [5.753, 2.765, 11.26], [9.25, 4.383, 10.352], [6.907, 7.187, 12.88], [5.016, 5.669, 6.042], [3.93, 6.607, 8.517], [7.373, 10.171, 10.714], [1.245, 7.397, 9.338], [2.58, 5.016, 11.982], [9.648, 1.973, 6.358], [4.716, 5.544, 7.62], [1.36, 0.689, 10.588], [10.43, 6.488, 9.075], [6.643, 5.344, 5.958], [5.637, 10.237, 8.881], [2.336, 6.854, 8.275], [2.965, 3.714, 7.501], [6.07, 1.26, 8.512], [6.828, 3.972, 11.396], [5.582, 7.903, 12.252], [10.417, 3.417, 6.568], [4.815, 8.59, 6.562], [9.735, 4.747, 13.914], [9.85, 0.458, 8.601], [9.862, 9.729, 11.039], [8.438, 0.229, 13.064], [1.818, 2.554, 12.393], [1.9, 7.259, 10.847], [3.967, 4.629, 5.295], [7.546, 1.38, 7.865], [0.984, 8.976, 9.167], [7.615, 0.816, 11.794], [3.644, 0.997, 6.777], [3.87, 9.921, 6.346], [9.304, 4.615, 6.338], [4.321, 3.207, 11.83], [1.226, 3.705, 5.586], [9.042, 5.825, 9.607], [8.421, 3.558, 11.454], [8.76, 9.914, 6.519], [3.258, 1.998, 5.53], [0.251, 10.273, 9.777], [5.359, 9.262, 13.067], [5.784, 2.261, 9.743], [0.068, 3.908, 14.966], [10.319, 5.719, 12.714], [2.073, 2.758, 8.453], [0.711, 7.764, 16.017], [3.186, 9.085, 22.884], [9.425, 7.053, 16.893], [9.957, 7.526, 18.858], [1.434, 7.971, 23.169], [3.557, 4.781, 19.377], [0.346, 1.499, 16.494], [8.361, 2.537, 20.965], [7.78, 5.929, 17.194], [0.9, 5.065, 19.955], [5.158, 7.6, 20.988], [4.868, 2.475, 20.926], [10.266, 1.295, 20.514], [4.815, 3.37, 19.067], [5.607, 0.61, 15.087], [10.184, 0.058, 24.272], [8.433, 4.155, 24.698], [4.932, 4.155, 24.705], [6.795, 7.488, 18.981], [8.436, 1.349, 24.647], [1.436, 9.409, 24.696], [6.302, 4.739, 19.536], [5.026, 10.414, 20.859], [2.745, 5.972, 16.277], [10.183, 9.085, 22.882], [8.433, 9.407, 24.698], [4.934, 6.598, 24.648], [3.185, 5.305, 24.274], [10.181, 1.308, 22.687], [3.186, 0.054, 24.274], [1.431, 6.599, 24.641], [10.496, 5.217, 17.373], [1.43, 1.351, 24.644], [8.184, 3.603, 19.217], [10.233, 6.409, 20.634], [3.21, 9.531, 19.529], [6.684, 0.056, 24.274], [3.186, 3.835, 22.883], [8.432, 2.72, 23.172], [10.119, 10.22, 18.991], [6.68, 3.836, 22.884], [3.186, 1.308, 22.692], [4.934, 9.406, 24.701], [1.977, 5.204, 18.363], [6.679, 6.559, 22.692], [1.146, 7.836, 20.995], [6.682, 9.087, 22.882], [1.865, 3.349, 17.335], [10.184, 6.557, 22.688], [8.433, 7.971, 23.172], [6.682, 5.304, 24.276], [1.261, 9.016, 19.369], [8.585, 5.223, 20.381], [8.427, 9.014, 19.287], [3.483, 8.902, 15.232], [5.064, 8.792, 19.413], [1.437, 4.157, 24.698], [3.185, 6.558, 22.69], [4.937, 1.349, 24.65], [8.824, 5.99, 14.564], [8.435, 6.596, 24.642], [3.164, 0.897, 20.633], [6.807, 6.357, 20.623], [10.185, 3.833, 22.883], [4.934, 7.968, 23.173], [1.436, 2.719, 23.17], [10.185, 5.305, 24.271], [3.105, 1.273, 15.458], [6.688, 1.0, 20.578], [6.69, 2.218, 18.894], [4.933, 2.718, 23.174], [6.682, 1.31, 22.69], [8.415, 7.747, 21.012], [1.337, 10.47, 20.785], [2.491, 7.771, 16.541], [8.5, 8.776, 17.123], [5.892, 6.161, 17.187], [4.59, 7.652, 17.67], [1.995, 9.93, 17.378], [4.045, 4.306, 14.884], [8.479, 3.243, 17.041], [8.816, 3.73, 13.018], [8.803, 6.96, 12.774], [6.657, 10.056, 18.918], [10.015, 2.662, 18.921], [0.604, 0.292, 13.112], [5.162, 4.355, 17.184], [1.49, 2.355, 21.046], [2.203, 1.258, 17.037], [7.69, 0.686, 16.591], [3.435, 1.681, 18.637], [10.326, 3.34, 16.87], [8.428, 10.499, 20.75], [4.252, 10.302, 14.269], [5.621, 6.318, 15.45], [2.053, 7.316, 18.365], [3.186, 0.372, 12.68]]}, "structure_after_r2SCAN": {"cell_angstrom": [10.5, 10.5, 30.0], "elements": "O Si O Si O O O Si O O Si Si O O Si Si O Si O Si O O O O O O Si O O Si Si O Si O O O O O O O O O Si O Si Si Si Si O O O O O O O O Si Si O O O O Si Si O O Si O O O O Si O O Hf O Hf O O O O O O O Hf Hf O Hf O O O O O O O O O O O Hf O Hf O O O Hf Hf O Hf O Hf O O O O Hf O O O O O Hf Hf Hf O Hf O Hf O O O O O Hf Hf O Hf Hf Hf O Hf O Hf O O O Nb O Nb O O Ba O O Nb O O O O O Nb Ba O Nb O Nb O O O", "tags": "1001101011100111000101100011100111001000000110010111100010001011001111101211211111111112221221112222222121112221222121212221111122212112222111221111111111111111111111111", "positions_angstrom": [[6.261, 1.576, 12.224], [8.084, 5.656, 6.722], [2.458, 1.23, 7.919], [1.764, 0.919, 12.122], [4.055, 6.034, 10.016], [4.621, 7.228, 5.628], [2.457, 3.187, 9.934], [8.967, 0.831, 7.307], [4.173, 7.04, 12.373], [5.812, 8.094, 10.594], [2.762, 3.493, 11.463], [7.81, 8.662, 6.924], [7.625, 8.585, 8.557], [8.56, 6.759, 10.829], [3.159, 6.377, 11.326], [6.581, 9.173, 9.677], [8.011, 5.58, 8.351], [2.859, 3.557, 5.89], [8.404, 7.239, 6.396], [9.813, 9.949, 12.622], [5.014, 1.647, 7.365], [9.637, 8.485, 13.278], [8.508, 1.916, 10.958], [6.356, 9.006, 6.292], [0.539, 3.223, 8.087], [4.599, 8.04, 8.091], [5.764, 2.781, 11.242], [9.284, 4.333, 10.251], [6.893, 7.177, 12.826], [5.016, 5.669, 6.042], [3.93, 6.607, 8.517], [7.34, 10.109, 10.748], [1.241, 7.397, 9.34], [2.555, 5.008, 11.962], [9.648, 1.973, 6.358], [4.716, 5.544, 7.62], [1.309, 0.731, 10.543], [10.43, 6.488, 9.075], [6.643, 5.344, 5.958], [5.637, 10.237, 8.881], [2.336, 6.854, 8.275], [2.965, 3.714, 7.501], [6.07, 1.26, 8.512], [6.861, 3.972, 11.289], [5.563, 7.889, 12.213], [10.417, 3.417, 6.568], [4.815, 8.59, 6.562], [9.765, 4.649, 13.752], [9.85, 0.458, 8.601], [9.847, 9.709, 11.018], [8.46, 0.264, 13.028], [1.837, 2.542, 12.375], [1.886, 7.253, 10.84], [3.967, 4.629, 5.295], [7.546, 1.38, 7.865], [0.984, 8.976, 9.167], [7.609, 0.806, 11.76], [3.644, 0.997, 6.777], [3.87, 9.921, 6.346], [9.304, 4.615, 6.338], [4.332, 3.232, 11.793], [1.226, 3.705, 5.586], [9.051, 5.809, 9.6], [8.435, 3.497, 11.329], [8.76, 9.914, 6.519], [3.258, 1.998, 5.53], [0.234, 10.265, 9.773], [5.366, 9.269, 12.982], [5.751, 2.254, 9.727], [0.112, 3.824, 14.783], [10.295, 5.672, 12.578], [2.073, 2.758, 8.453], [0.505, 7.574, 15.75], [2.932, 8.858, 22.58], [9.218, 6.862, 16.637], [9.734, 7.34, 18.592], [1.18, 7.743, 22.866], [3.388, 4.622, 19.1], [0.122, 1.356, 16.199], [8.123, 2.322, 20.647], [7.514, 5.792, 16.833], [0.702, 4.86, 19.712], [4.902, 7.377, 20.673], [4.625, 2.236, 20.619], [10.026, 1.079, 20.236], [4.587, 3.157, 18.786], [5.409, 0.509, 15.068], [9.931, -0.17, 23.968], [8.179, 3.928, 24.395], [4.678, 3.927, 24.402], [6.531, 7.27, 18.678], [8.182, 1.122, 24.344], [1.183, 9.182, 24.392], [6.074, 4.469, 19.325], [4.776, 10.179, 20.563], [2.535, 5.786, 16.021], [9.93, 8.858, 22.579], [8.179, 9.18, 24.394], [4.68, 6.371, 24.345], [2.932, 5.078, 23.971], [9.927, 1.081, 22.384], [2.932, -0.173, 23.971], [1.177, 6.372, 24.337], [10.274, 5.061, 17.159], [1.176, 1.123, 24.341], [7.916, 3.4, 18.932], [10.0, 6.193, 20.354], [2.959, 9.345, 19.199], [6.431, -0.172, 23.971], [2.933, 3.608, 22.58], [8.179, 2.492, 22.869], [9.863, 10.046, 18.7], [6.426, 3.609, 22.581], [2.932, 1.081, 22.389], [4.681, 9.179, 24.398], [1.784, 5.037, 18.144], [6.425, 6.332, 22.389], [0.899, 7.625, 20.694], [6.428, 8.86, 22.579], [1.682, 3.192, 17.083], [9.93, 6.33, 22.384], [8.179, 7.743, 22.868], [6.429, 5.077, 23.973], [1.006, 8.817, 19.091], [8.359, 5.043, 19.995], [8.172, 8.8, 19.022], [3.287, 8.769, 14.989], [4.813, 8.583, 19.119], [1.183, 3.93, 24.394], [2.932, 6.331, 22.387], [4.684, 1.122, 24.347], [8.786, 5.853, 14.41], [8.182, 6.369, 24.338], [2.912, 0.67, 20.35], [6.555, 6.149, 20.326], [9.931, 3.606, 22.579], [4.68, 7.741, 22.87], [1.182, 2.492, 22.867], [9.931, 5.078, 23.968], [2.878, 1.126, 15.196], [6.428, 0.777, 20.282], [6.446, 1.997, 18.572], [4.679, 2.491, 22.871], [6.429, 1.083, 22.387], [8.159, 7.521, 20.715], [1.087, 10.243, 20.513], [2.294, 7.576, 16.277], [8.293, 8.574, 16.855], [5.63, 5.978, 16.825], [4.347, 7.488, 17.329], [1.723, 9.764, 17.072], [3.591, 3.887, 14.81], [8.27, 3.138, 16.729], [8.858, 3.611, 12.875], [8.772, 6.922, 12.739], [6.413, 9.844, 18.632], [9.786, 2.47, 18.606], [0.618, 0.258, 13.069], [4.945, 4.152, 16.919], [1.237, 2.132, 20.715], [1.95, 1.072, 16.784], [7.618, 0.507, 16.38], [3.182, 1.477, 18.345], [10.118, 3.188, 16.694], [8.167, 10.271, 20.472], [4.121, 10.2, 14.162], [5.324, 6.09, 15.104], [1.841, 7.132, 18.092], [3.195, 0.331, 12.496]]}, "run_times": ["melt and quench of 2 cells with the learned potential PET-MAD, 64 runs (169 atoms): 2,236 to 5,344 s each on 4 vCPUs (AMD EPYC, Intel Xeon).", "r²SCAN relaxation, 127 runs (169 atoms): 127 to 1,087 s each on 16 vCPUs (AMD EPYC, Intel Xeon).", "HSE06 single point, 4 runs (169 atoms): 777 to 958 s each on 16 vCPUs (Intel Xeon)."]}